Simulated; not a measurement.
{"series": "Guests put into the same voids of amorphous Ru₄₆W₂₈N₂₆, in which only the guest changes", "guest": "Si", "host": "amorphous Ru₄₆W₂₈N₂₆", "what": "One extra Si atom, put in turn into each cell's roomiest void and the roomiest that lies 4.5 Å or more from that, and the lowest way that was found out of the place in which it comes to rest. That can be the site of a host atom, which it has pushed away. These are single hops, often uphill or with neighbours moving too, and not a path across the film.", "method": "Plane-wave PAW DFT in our DFT code, in neutral cells at the host's own lattice, with a Gaussian smearing of 0.1 eV and no vibrational terms. r²SCAN relaxed the atoms to about 0.025 eV/Å, and ran climbing-image elastic bands to 0.06, at the one k-point (¼, ¼, ¼) and without the program's default test that a top has only one unstable direction. Its energies are single points with a search for lower electronic states, on a shifted 2×2×2 mesh, with a smooth cutoff centred on 510 eV, and are extrapolated to no smearing. PBEsol and RPBE have the same structures, scaled to the host's volume in that functional, with no relaxation or search of their own, so a very low barrier can come out negative. They start from r²SCAN's state, or for a foreign guest from V to Ni afresh, with a moment on it.", "search": "The learned potential PET-MAD-S 1.6 let the guest fall, up to six times, to any lower state that it found within 2 Å or behind a barrier under 0.3 eV. It then pulled it in up to 16 directions until it rested in a well 2 Å or more away, and relaxed up to six of those paths. r²SCAN ran up to four of the lowest. From r²SCAN's start, another learned potential then made bands to up to 32 points around the guest, and r²SCAN ran up to three of the lowest. Where r²SCAN met a lower start, both searches proposed again from there, for up to six rounds in all. r²SCAN's lowest band from the last start that moves the guest 1.8 Å or more is given, with any that ends in a well preferred.", "definitions": "The solution energy is the cell's with the guest, less the host's and that of an atom of the guest's element. Where the host relaxed to a lower state once the guest was taken out, that state is the reference (host_settled_by_eV). The barrier is the path's top over its start, and the top over the element is the sum of those two. Any settling of the glass along the path counts in its top and end. An element's reference is its crystal, relaxed in each functional: diamond-type Si. A rate is (kT/h) exp(−barrier/kT), with that prefactor assumed, for a guest that is already at the start. It ignores the hop back, and so is no rate of diffusion. Neighbours lie within 0.45 Å of the sum of the two covalent radii. Charges and volumes are Bader's, and are null where the program warned of unstable basins at or beside the guest, and for Be, whose charges proved erratic. Moments are Hirshfeld's, and in a host that is otherwise no magnet a small one on the cell alone may be an artefact. atoms_near lists those within 3.6 Å of the guest, by their x, y and z from it in Å. band is at the one k-point, and gives each image's distance of the guest from its start in Å, and its energy in eV. Of the other bands, an unfinished one was usually stopped as too high, so its top is no saddle, and one to no well ends under 0.05 eV below its top. band's_warnings are the program's own codes. estimated_change_at_a_relaxed_volume_eV comes from the pressures and the bulk modulus, and isn't included in any value.", "lab_check": "This missed its check. It rests on three loose measurements of Cu's activation energy, with a mark of 25% on average. The last probably includes the energy of solution, and our mean top over the element is 58% under it. We found no value that we could use for amorphous Ta–N, Ta–Si–N, Ti–Si–N, W–N or a carbide. In 32 scored cases in metallic glasses the same barrier was on average 53% off, and too low in all. So these single hops' barriers and rates shouldn't be taken for those of long-range diffusion. No solution energy was checked.", "known_errors": "Sites differ, so in nitrides and carbides a case's mean solution energy has a standard error of about 0.24 eV (34% of its typical size), and its mean barrier one of 0.23 eV (18%). In other hosts those are 0.16 eV (26%) and 0.18 eV (16%). A missed path leaves a barrier too high, and a missed site leaves a solution energy too high and usually its barrier too low. A settling of the glass that no run exposed counts as binding, and leaves a solution energy too low. The later rounds of the search lowered the first round's top by over 0.1 eV in 161 of 791 voids. In 5% of hops the motion across the top is chiefly the host's, so the barrier of the guest's own step may differ. In 15 cases, a search twice as hard from another seed moved 90 solution energies by a mean of 0.24 eV (31% of their mean size): 22 down and 14 up by over 0.1 eV, and at worst by 2.0. It moved 88 barriers by a mean of 0.29 eV (22% of their mean size): 22 down and 24 up by over 0.1 eV, and at worst by 2.5. It moved those 15 cases' mean barriers by a mean of 0.16 eV (12% of their mean size). Going from the one k-point to the mesh moved 1309 barriers of voids and vacancies by a mean of 0.05 eV (5% of their mean size), and a 3×3×3 mesh then moved 16 voids' barriers by a mean of 0.02 eV (1% of their mean size). VASP's r²SCAN, on the same structures, differed from 23 barriers by a mean of 0.005 eV (0.5% of their mean size). The test of a top's order left 13 voids' barriers unchanged, 12 of them in metallic glasses. Three more, in trial cells of nitrides, gave no comparison, as the repeat found a lower start. No larger cell was tried.", "the_host": {"cells": "3 periodic cells with no surface, chosen from four or five for a low energy and no strong Bragg peak, though so small a cell can be partly ordered or demixed. Learned potentials quenched them from the melt (NEP89, under 1 GPa, at about 9 and 30 K/ps; PET-MAD-S 1.6 at about 200 K/ps), with springs to keep hot anions from pairing. The learned PET-MAD-S 1.6 annealed each briefly and kept whichever of 400 or more local disturbances, swaps of unlike atoms among them, lowered it, and r²SCAN relaxed it to about zero stress. Such a glass can still settle further, and a deposited film can be more porous, less pure or crystalline.", "atoms_in_a_cell": {"N": 28, "Ru": 50, "W": 30}, "in_r²SCAN_without_spin": {"density_g_cm3": 13.04, "one_cell's_rough_bulk_modulus_GPa": 260, "states_at_the_Fermi_level_per_eV_and_atom": 0.58, "mean_Bader_charges_e": {"N": -1.32, "Ru": -0.07, "W": 1.34}}}, "over_the_voids": {"solution_energy_eV": {"count": 6, "mean": {"r²SCAN": -0.55, "PBEsol": -0.73, "RPBE": -0.44}, "r²SCAN's_range": [-1.74, -0.11], "r²SCAN's_standard_error": 0.25, "methods'_agreement_beyond_0.05_eV": {"on_each_member's_sign": {"agree": 5, "disagree": 0, "too_close_to_tell": 1}, "on_each_pair's_order": {"agree": 10, "disagree": 3, "too_close_to_tell": 2}}}, "barrier_eV": {"count": 6, "mean": {"r²SCAN": 1.29, "PBEsol": 1.4, "RPBE": 1.23}, "r²SCAN's_range": [2.02], "r²SCAN's_standard_error": 0.18, "methods'_agreement_beyond_0.05_eV": {"on_each_member's_sign": {"agree": 6, "disagree": 0}, "on_each_pair's_order": {"agree": 11, "disagree": 2, "too_close_to_tell": 2}}}, "top_over_the_element_eV": {"count": 6, "mean": {"r²SCAN": 0.74, "PBEsol": 0.66, "RPBE": 0.79}, "r²SCAN's_range": [-0.19, 1.91], "r²SCAN's_standard_error": 0.28, "methods'_agreement_beyond_0.05_eV": {"on_each_member's_sign": {"agree": 6, "disagree": 0}, "on_each_pair's_order": {"agree": 12, "disagree": 0, "too_close_to_tell": 3}}}}, "voids": [{"cell": 1, "took_the_site_of_a_host_atom": "N", "solution_energy_eV": {"PBEsol": -0.28, "RPBE": -0.38}, "barrier_eV": {"r²SCAN": 1.22, "PBEsol": 1.17, "RPBE": 1.34}, "top_over_the_element_eV": {"r²SCAN": 0.8, "RPBE": 0.96}, "end_over_start_eV": {"r²SCAN": 0.21, "PBEsol": 0.22, "RPBE": 0.36}, "log10_of_the_hop's_rate_per_s": {"100 °C": {"r²SCAN": -3.6, "PBEsol": -2.9, "RPBE": -5.1, "spread": 2.2}, "400 °C": {"r²SCAN": 4.0, "PBEsol": 4.4, "RPBE": 3.1, "spread": 1.3}}, "in_r²SCAN": {"start's_distance_from_the_void_Å": 1.7, "at_the_start": {"neighbours": {"Ru": {"count": 3, "shortest_Å": 2.33, "mean_Å": 2.36}, "W": {"count": 3, "shortest_Å": 2.54, "mean_Å": 2.62}}, "charge_e": 0.44, "volume_Å³": 14.0, "moment_μB": 0.0, "atoms_near": "Ru -2.12 0.71 0.66; Ru 2.08 1.06 -0.32; Ru -0.45 -0.80 2.20; W 1.26 -2.16 0.44; W 0.12 1.76 1.97; N -0.70 1.05 -2.33; W -0.44 2.49 -0.92; N -0.56 -2.62 1.20; N -2.84 -0.48 -0.86; N 2.09 1.33 1.83; N 1.51 2.73 -1.20; W -2.64 0.93 -2.24; Ru 2.39 -0.15 -2.68"}, "host_atoms_displaced_over_1_Å_at_the_start": {"N": 1}, "rise_in_the_cell's_pressure_on_insertion_GPa": 3.23, "estimated_change_at_a_relaxed_volume_eV": {"solution_energy": -0.17, "barrier": 0.11}, "at_the_top": {"neighbours": {"N": {"count": 1, "shortest_Å": 1.93, "mean_Å": 1.93}, "Ru": {"count": 4, "shortest_Å": 2.34, "mean_Å": 2.53}, "W": {"count": 2, "shortest_Å": 2.63, "mean_Å": 2.86}}, "charge_e": 1.0, "volume_Å³": 12.3, "moment_μB": 0.0, "atoms_near": "N -1.73 0.49 -0.69; Ru 0.54 0.25 2.26; Ru -1.24 1.82 0.88; Ru -0.13 -2.45 -0.52; W 2.08 -1.34 0.89; Ru 2.52 1.43 0.21; N 0.07 1.95 -2.18; N -0.65 -1.85 -2.31; N 0.33 -2.72 1.37; W -2.44 -1.36 -1.30; N 2.00 -2.33 -0.87; Ru -0.96 -1.93 2.58; W -1.88 2.00 -2.04; W 0.53 3.31 -0.75"}, "moving_most_across_the_top": "the guest", "at_the_end": {"neighbours": {"N": {"count": 1, "shortest_Å": 1.91, "mean_Å": 1.91}, "Ru": {"count": 6, "shortest_Å": 2.37, "mean_Å": 2.49}, "W": {"count": 1, "shortest_Å": 2.59, "mean_Å": 2.59}}, "charge_e": 0.97, "volume_Å³": 10.4, "moment_μB": 0.0}, "jump_Å": 2.58, "neighbours_left_behind": 4, "other_atoms_that_moved_over_1_Å": ["N 1.1"], "band": [[0.0, 0.0], [0.3, 0.01], [0.4, 0.17], [0.5, 0.63], [0.6, 0.7], [0.4, 0.83], [0.6, 0.94], [0.9, 0.87], [1.4, 1.22], [2.4, 0.38], [2.6, 0.18]], "other_bands'_tops_eV": ["1.80", "2.27 (unfinished)", "1.88 (unfinished)"], "moved_with_spin": false, "rise_in_the_cell's_pressure_from_start_to_top_GPa": -1.26}}, {"cell": 1, "solution_energy_eV": {"r²SCAN": -1.74, "PBEsol": -1.94, "RPBE": -1.43}, "barrier_eV": {"r²SCAN": 1.55, "PBEsol": 1.48, "RPBE": 1.32}, "top_over_the_element_eV": {"r²SCAN": -0.19, "PBEsol": -0.46, "RPBE": -0.1}, "end_over_start_eV": {"r²SCAN": 0.96, "PBEsol": 1.12, "RPBE": 0.81}, "log10_of_the_hop's_rate_per_s": {"100 °C": {"r²SCAN": -8.0, "PBEsol": -7.1, "RPBE": -5.0, "spread": 3.0}, "400 °C": {"r²SCAN": 1.6, "PBEsol": 2.1, "RPBE": 3.2, "spread": 1.6}}, "in_r²SCAN": {"start's_distance_from_the_void_Å": 0.6, "at_the_start": {"neighbours": {"N": {"count": 2, "shortest_Å": 1.75, "mean_Å": 1.75}, "Ru": {"count": 3, "shortest_Å": 2.33, "mean_Å": 2.48}}, "charge_e": 1.93, "volume_Å³": 8.2, "moment_μB": 0.0, "atoms_near": "N 1.09 -1.37 -0.01; N -0.95 -0.33 -1.43; Ru 0.47 2.27 -0.26; Ru -1.23 0.83 1.90; Ru 0.83 0.02 -2.57; N -2.76 0.89 0.48; N 0.60 1.15 2.76; Ru -1.21 1.61 -2.31; W 2.96 -0.97 -0.65; W -2.94 -0.51 -1.15; N 3.14 0.40 0.84; N 0.43 -1.97 2.59; N -2.64 -1.79 0.78; Ru 1.20 -2.55 -1.79; W 1.04 -3.00 1.10; W 2.25 1.80 1.89; Ru -1.14 -1.87 -2.78; W -1.55 -2.13 2.38; W -2.25 2.75 -0.29"}, "host_atoms_displaced_over_1_Å_at_the_start": {"N": 1}, "rise_in_the_cell's_pressure_on_insertion_GPa": 1.09, "estimated_change_at_a_relaxed_volume_eV": {"solution_energy": -0.02, "barrier": -0.03}, "at_the_top": {"neighbours": {"N": {"count": 1, "shortest_Å": 1.8, "mean_Å": 1.8}, "Ru": {"count": 4, "shortest_Å": 2.34, "mean_Å": 2.48}, "W": {"count": 1, "shortest_Å": 3.15, "mean_Å": 3.15}}, "charge_e": 1.12, "volume_Å³": 12.7, "moment_μB": 0.0, "atoms_near": "N -1.12 -1.21 -0.73; Ru -0.21 2.01 1.18; Ru 0.56 -1.07 -2.12; Ru -1.54 0.53 -1.90; N 0.88 -2.36 0.53; Ru 1.05 1.56 -1.89; Ru -1.61 -0.06 2.68; W -2.77 1.51 0.09; N 1.71 2.32 1.42; N -3.00 -0.14 1.19; N 2.85 -0.47 1.48; W 2.74 -1.95 0.12; W 1.99 0.89 2.60; N 0.26 0.30 3.40; W -3.07 -1.55 -0.41"}, "moving_most_across_the_top": "the guest", "at_the_end": {"neighbours": {"Ru": {"count": 7, "shortest_Å": 2.23, "mean_Å": 2.47}, "W": {"count": 1, "shortest_Å": 2.98, "mean_Å": 2.98}}, "charge_e": 1.09, "volume_Å³": 9.6, "moment_μB": 0.0}, "jump_Å": 3.51, "neighbours_left_behind": 3, "other_atoms_that_moved_over_1_Å": ["Ru 1.2"], "band": [[0.0, 0.0], [0.0, 0.33], [0.2, 0.64], [1.2, 1.5], [2.0, 1.23], [2.0, 0.84], [2.4, 0.84], [2.6, 0.77], [3.2, 0.85], [3.4, 0.85], [3.5, 1.03]], "band's_warnings": ["neb_end_point"], "other_bands'_tops_eV": ["1.50", "2.34 (unfinished)", "2.51 (unfinished)", "2.54 (unfinished)", "2.22 (unfinished)", "2.72 (unfinished)"], "moved_with_spin": false, "rise_in_the_cell's_pressure_from_start_to_top_GPa": 0.59}}, {"cell": 2, "solution_energy_eV": {"r²SCAN": -0.49, "PBEsol": -0.69, "RPBE": -0.33}, "barrier_eV": {"r²SCAN": 1.26, "PBEsol": 1.69, "RPBE": 1.31}, "top_over_the_element_eV": {"r²SCAN": 0.76, "PBEsol": 1.0, "RPBE": 0.98}, "end_over_start_eV": {"r²SCAN": 0.28, "PBEsol": 0.69}, "log10_of_the_hop's_rate_per_s": {"100 °C": {"r²SCAN": -4.1, "PBEsol": -9.9, "RPBE": -4.8, "spread": 5.8}, "400 °C": {"r²SCAN": 3.7, "PBEsol": 0.5, "RPBE": 3.3, "spread": 3.2}}, "in_r²SCAN": {"start's_distance_from_the_void_Å": 0.4, "at_the_start": {"neighbours": {"Ru": {"count": 7, "shortest_Å": 2.28, "mean_Å": 2.52}, "W": {"count": 2, "shortest_Å": 2.56, "mean_Å": 2.59}}, "charge_e": 0.62, "volume_Å³": 10.1, "moment_μB": 0.0, "atoms_near": "Ru -1.12 -0.73 1.85; Ru 1.63 -0.98 -1.34; Ru 1.58 0.75 1.59; Ru 1.11 2.02 -1.06; W -0.71 0.23 -2.45; Ru -0.77 -2.46 -0.33; W -0.61 2.08 1.48; N -1.81 -1.25 -1.58; Ru 1.36 -2.04 1.27; Ru -2.71 0.15 -0.56; N 1.21 0.64 -2.52; N -2.30 1.95 0.41; N 2.94 -1.46 0.18; Ru -1.61 2.61 -1.44"}, "host_atoms_displaced_over_1_Å_at_the_start": {"N": 1}, "rise_in_the_cell's_pressure_on_insertion_GPa": 0.99, "estimated_change_at_a_relaxed_volume_eV": {"solution_energy": -0.02, "barrier": -0.12}, "at_the_top": {"neighbours": {"Ru": {"count": 6, "shortest_Å": 2.22, "mean_Å": 2.41}, "W": {"count": 1, "shortest_Å": 2.91, "mean_Å": 2.91}}, "charge_e": 1.36, "volume_Å³": 8.8, "moment_μB": 0.0, "atoms_near": "Ru -1.45 -1.35 -1.01; Ru -1.38 1.04 1.44; Ru 1.83 -0.80 1.08; Ru 1.55 0.51 -1.62; Ru 1.20 2.00 0.84; N -2.03 0.28 -2.01; W 1.04 -2.53 -0.98; Ru -0.11 -2.68 1.26; N 3.12 0.07 -0.37; Ru 0.09 -0.49 3.22; N -2.76 -0.46 1.67; N 1.89 -1.41 -2.41; W -0.89 1.67 -2.87; Ru -2.89 1.70 -0.99; N 0.98 2.09 -2.72"}, "moving_most_across_the_top": "the guest", "at_the_end": {"neighbours": {"N": {"count": 1, "shortest_Å": 1.99, "mean_Å": 1.99}, "Ru": {"count": 7, "shortest_Å": 2.28, "mean_Å": 2.45}, "W": {"count": 2, "shortest_Å": 2.48, "mean_Å": 2.77}}, "charge_e": 1.16, "volume_Å³": 8.0, "moment_μB": 0.0}, "jump_Å": 3.37, "neighbours_left_behind": 6, "other_atoms_that_moved_over_1_Å": [], "band": [[0.0, 0.0], [0.2, 0.15], [0.6, 0.76], [1.2, 1.15], [1.6, 1.17], [2.0, 1.03], [2.5, 0.93], [3.1, 0.86], [3.3, 0.73], [3.4, 0.38], [3.4, 0.28]], "other_bands'_tops_eV": ["1.22", "1.26", "1.26", "1.85 (unfinished)", "1.97 (unfinished)"], "moved_with_spin": false, "rise_in_the_cell's_pressure_from_start_to_top_GPa": 1.79}}, {"cell": 2, "took_the_site_of_a_host_atom": "N", "solution_energy_eV": {"r²SCAN": -0.11, "PBEsol": -0.18, "RPBE": -0.08}, "barrier_eV": {"r²SCAN": 2.02, "PBEsol": 2.1, "RPBE": 1.91}, "top_over_the_element_eV": {"r²SCAN": 1.91, "PBEsol": 1.92, "RPBE": 1.82}, "end_over_start_eV": {"r²SCAN": 0.81, "PBEsol": 0.91, "RPBE": 0.69}, "log10_of_the_hop's_rate_per_s": {"100 °C": {"r²SCAN": -14.4, "PBEsol": -15.5, "RPBE": -12.9, "spread": 2.6}, "400 °C": {"r²SCAN": -2.0, "PBEsol": -2.6, "RPBE": -1.1, "spread": 1.5}}, "in_r²SCAN": {"start's_distance_from_the_void_Å": 1.9, "at_the_start": {"neighbours": {"Ru": {"count": 6, "shortest_Å": 2.24, "mean_Å": 2.46}, "W": {"count": 1, "shortest_Å": 2.61, "mean_Å": 2.61}}, "charge_e": 0.95, "volume_Å³": 10.7, "moment_μB": 0.0, "atoms_near": "Ru -2.06 0.86 0.14; Ru 1.62 -1.55 0.33; Ru 2.01 1.08 0.64; Ru 0.08 2.47 -0.75; W -0.92 0.55 -2.38; Ru 1.78 0.63 -1.84; Ru -0.17 1.93 1.82; N -1.25 -1.63 -1.97; N 0.16 -2.93 0.71; Ru -2.51 -1.70 -0.32; N -1.08 -1.32 2.93; N 0.83 -0.39 -3.29; W 0.56 -2.32 2.64; Ru 0.21 -3.28 -1.39"}, "host_atoms_displaced_over_1_Å_at_the_start": {"N": 2, "W": 2}, "rise_in_the_cell's_pressure_on_insertion_GPa": 2.51, "estimated_change_at_a_relaxed_volume_eV": {"solution_energy": -0.11, "barrier": -0.08}, "at_the_top": {"neighbours": {"N": {"count": 1, "shortest_Å": 1.85, "mean_Å": 1.85}, "Ru": {"count": 5, "shortest_Å": 2.23, "mean_Å": 2.52}, "W": {"count": 3, "shortest_Å": 2.55, "mean_Å": 2.81}}, "charge_e": 1.23, "volume_Å³": 8.8, "moment_μB": 0.0, "atoms_near": "N 0.70 0.17 1.70; Ru -0.23 -0.64 -2.13; Ru -0.16 2.01 -1.13; Ru -0.78 1.58 1.56; W 0.26 -2.53 -0.17; N -2.54 -0.37 0.01; W 2.28 -0.95 1.12; Ru -1.77 -1.39 1.59; N 2.15 -1.76 -0.72; Ru 2.61 0.20 -1.36; W -2.71 1.53 -0.62; N -0.19 -2.69 1.75; W -2.50 -1.93 -1.22; Ru 1.80 1.66 2.38; Ru 0.02 0.01 3.55"}, "moving_most_across_the_top": "the guest", "at_the_end": {"neighbours": {"N": {"count": 1, "shortest_Å": 1.85, "mean_Å": 1.85}, "Ru": {"count": 4, "shortest_Å": 2.29, "mean_Å": 2.4}, "W": {"count": 3, "shortest_Å": 2.68, "mean_Å": 2.7}}, "charge_e": 1.16, "volume_Å³": 8.9, "moment_μB": 0.0}, "jump_Å": 3.37, "neighbours_left_behind": 6, "other_atoms_that_moved_over_1_Å": ["Ru 1.3", "N 1.1"], "band": [[0.0, 0.0], [0.5, 0.36], [1.3, 0.79], [1.9, 1.85], [2.5, 1.98], [3.0, 1.66], [3.0, 1.66], [3.2, 1.79], [3.4, 1.3], [3.4, 0.83], [3.4, 0.9]], "band's_warnings": ["neb_end_point"], "other_bands'_tops_eV": ["2.06", "2.24 (unfinished)", "2.32 (unfinished)", "2.50 (unfinished)", "2.57 (unfinished)", "2.73 (unfinished)"], "moved_with_spin": false, "rise_in_the_cell's_pressure_from_start_to_top_GPa": 0.77}}, {"cell": 3, "doubts": ["Some of these results are doubtful; see the notes after them."], "solution_energy_eV": {"r²SCAN": -0.14, "PBEsol": -0.53, "RPBE": -0.01}, "barrier_eV": {"PBEsol": 1.06, "RPBE": 0.69}, "top_over_the_element_eV": {"PBEsol": 0.53, "RPBE": 0.68}, "end_over_start_eV": {"PBEsol": 0.55, "RPBE": 0.3}, "log10_of_the_hop's_rate_per_s": {"100 °C": {"r²SCAN": 0.8, "PBEsol": -1.5, "RPBE": 3.6, "spread": 5.1}, "400 °C": {"r²SCAN": 6.5, "PBEsol": 5.2, "RPBE": 8.0, "spread": 2.8}}, "host_settled_by_eV": {"r²SCAN": 0.34}, "in_r²SCAN": {"start's_distance_from_the_void_Å": 0.6, "at_the_start": {"neighbours": {"N": {"count": 1, "shortest_Å": 1.85, "mean_Å": 1.85}, "Ru": {"count": 4, "shortest_Å": 2.33, "mean_Å": 2.6}, "W": {"count": 3, "shortest_Å": 2.67, "mean_Å": 2.73}}, "charge_e": 1.13, "volume_Å³": 10.4, "moment_μB": 0.0, "atoms_near": "N 1.59 -0.16 -0.94; Ru 0.02 -1.76 1.52; Ru -2.09 0.54 -1.15; Ru 0.56 0.87 2.41; W 1.12 -2.32 -0.74; W -1.96 0.69 1.76; N 0.71 2.50 -0.91; N -1.85 2.05 0.28; W 2.36 1.48 0.10; N -2.40 -1.40 -0.90; Ru 1.17 1.07 -2.55; N -1.93 -1.30 1.91; N -0.86 0.53 -2.88; N 2.14 -2.08 1.31; N 0.91 -1.82 -2.66; N 1.61 2.42 1.67; Ru -1.32 -3.07 -0.88"}, "host_atoms_displaced_over_1_Å_at_the_start": {"N": 1}, "rise_in_the_cell's_pressure_on_insertion_GPa": 1.03, "estimated_change_at_a_relaxed_volume_eV": {"solution_energy": -0.04, "barrier": -0.11}, "at_the_top": {"neighbours": {"N": {"count": 1, "shortest_Å": 1.71, "mean_Å": 1.71}, "Ru": {"count": 2, "shortest_Å": 2.19, "mean_Å": 2.32}, "W": {"count": 1, "shortest_Å": 2.6, "mean_Å": 2.6}}, "charge_e": 1.49, "volume_Å³": 10.9, "moment_μB": 0.0, "atoms_near": "N 1.24 0.96 -0.67; Ru -0.26 -0.53 2.11; Ru -1.69 -1.69 -0.54; W 0.78 -2.16 -1.22; N 0.41 -0.81 -2.65; N 1.90 -0.83 1.89; N -2.87 -0.13 -0.60; N 2.69 -1.29 -0.99; Ru 0.70 2.24 -2.18; N -2.21 -0.06 2.38; W 1.86 2.66 0.35; Ru -0.04 -3.14 1.09; N -1.34 1.73 -2.51; W 2.44 0.40 -2.26"}, "moving_most_across_the_top": "the guest", "at_the_end": {"neighbours": {"N": {"count": 1, "shortest_Å": 1.81, "mean_Å": 1.81}, "Ru": {"count": 4, "shortest_Å": 2.27, "mean_Å": 2.6}, "W": {"count": 4, "shortest_Å": 2.54, "mean_Å": 2.81}}, "charge_e": 1.33, "volume_Å³": 9.8, "moment_μB": 0.0}, "jump_Å": 2.66, "neighbours_left_behind": 6, "other_atoms_that_moved_over_1_Å": ["N 1.2", "Ru 1.2", "Ru 1.0"], "band": [[0.0, 0.0], [0.7, 0.49], [0.8, 0.34], [1.3, 0.92], [1.9, 0.8], [1.9, 0.63], [1.9, 0.68], [1.9, 0.58], [2.1, 0.73], [2.1, 0.5], [2.7, 0.58]], "band's_warnings": ["neb_end_point"], "other_bands'_tops_eV": ["1.01", "1.01", "1.02 (unfinished)", "1.48 (unfinished)", "1.58 (unfinished)", "1.62 (unfinished)"], "moved_with_spin": false, "rise_in_the_cell's_pressure_from_start_to_top_GPa": 1.4}, "notes_on_the_results": {"doubts": ["The host settled by 0.3 eV around this guest, so its cell is no longer quite the one that other guests met."]}}, {"cell": 3, "doubts": ["Some of these results are doubtful; see the notes after them."], "solution_energy_eV": {"PBEsol": -0.78, "RPBE": -0.41}, "barrier_eV": {"PBEsol": 0.87}, "top_over_the_element_eV": {"RPBE": 0.41}, "end_over_start_eV": {"PBEsol": 0.06, "RPBE": 0.23}, "log10_of_the_hop's_rate_per_s": {"100 °C": {"r²SCAN": 1.8, "PBEsol": 1.1, "RPBE": 1.8, "spread": 0.7}, "400 °C": {"r²SCAN": 7.0, "PBEsol": 6.6, "RPBE": 7.0, "spread": 0.4}}, "host_settled_by_eV": {"r²SCAN": 0.34}, "in_r²SCAN": {"start's_distance_from_the_void_Å": 0.3, "at_the_start": {"neighbours": {"N": {"count": 1, "shortest_Å": 1.92, "mean_Å": 1.92}, "Ru": {"count": 6, "shortest_Å": 2.34, "mean_Å": 2.46}, "W": {"count": 2, "shortest_Å": 2.67, "mean_Å": 2.78}}, "charge_e": 1.1, "volume_Å³": 9.3, "moment_μB": 0.0, "atoms_near": "N -1.57 1.11 -0.02; Ru -0.53 1.33 -1.86; Ru 0.00 -1.45 -1.87; Ru 1.59 1.79 -0.25; Ru 1.71 -0.36 1.65; Ru -0.32 1.70 1.74; W 0.59 -2.55 0.50; Ru 2.45 -0.54 -1.15; N 0.40 -1.66 2.27; W -2.54 -0.01 1.39; N -2.98 -1.37 0.08; N -0.23 0.02 -3.32; Ru -0.57 -0.34 3.30; N 1.85 1.96 -2.21"}, "host_atoms_displaced_over_1_Å_at_the_start": {"N": 1}, "rise_in_the_cell's_pressure_on_insertion_GPa": 1.74, "estimated_change_at_a_relaxed_volume_eV": {"solution_energy": -0.09, "barrier": -0.03}, "at_the_top": {"neighbours": {"Ru": {"count": 5, "shortest_Å": 2.3, "mean_Å": 2.48}, "W": {"count": 1, "shortest_Å": 2.58, "mean_Å": 2.58}}, "charge_e": 0.85, "volume_Å³": 11.1, "moment_μB": 0.0, "atoms_near": "Ru 0.72 -0.40 2.15; Ru 0.46 2.09 -0.86; N -0.75 -1.57 1.61; Ru 1.46 -0.59 -1.79; Ru -1.31 1.65 1.18; W -0.42 -2.54 -0.15; N -2.66 1.15 -0.51; Ru -1.58 1.28 -2.23; Ru 1.65 2.16 1.42; Ru -1.00 -1.50 -2.53; N 3.07 -0.53 -0.17; Ru -1.81 -0.31 2.76; N 0.77 2.00 -2.78"}, "moving_most_across_the_top": "the guest", "at_the_end": {"neighbours": {"N": {"count": 1, "shortest_Å": 1.85, "mean_Å": 1.85}, "Ru": {"count": 6, "shortest_Å": 2.37, "mean_Å": 2.52}, "W": {"count": 1, "shortest_Å": 2.95, "mean_Å": 2.95}}, "charge_e": 1.14, "volume_Å³": 10.3, "moment_μB": 0.0}, "jump_Å": 1.95, "neighbours_left_behind": 4, "other_atoms_that_moved_over_1_Å": ["Ru 2.0"], "band": [[0.0, 0.0], [0.3, 0.14], [0.6, 0.34], [0.8, 0.57], [1.2, 0.83], [1.5, 0.55], [1.8, 0.24], [1.9, 0.12]], "other_bands'_tops_eV": ["0.83", "0.85", "1.14 (unfinished)", "1.14 (unfinished)", "1.83 (unfinished)", "2.69 (unfinished)"], "moved_with_spin": false, "rise_in_the_cell's_pressure_from_start_to_top_GPa": 0.3}, "notes_on_the_results": {"doubts": ["The host settled by 0.3 eV around this guest, so its cell is no longer quite the one that other guests met."]}}], "run_times": ["a search for paths on the learned potential PET-MAD-S 1.6 (109 atoms): 4,412 s on 16 vCPUs (AMD EPYC).", "r²SCAN relaxations and elastic bands in our DFT code, for a guest in a void, 18 runs (109 atoms): 47 to 125 s each on one H100.", "searches for saddles and their ends with a learned potential, and not DFT, 8 runs (109 atoms): 45 to 118 s each on one shared H100.", "searches for lower electronic states, and single points in r²SCAN, PBEsol and RPBE, in our DFT code, 9 runs (108 to 109 atoms): 39 to 111 s each on one H100.", "a search for paths on the learned potential PET-MAD-S 1.6, 4 runs (109 atoms): 1,736 to 3,078 s each on 4 vCPUs (AMD EPYC).", "r²SCAN relaxation of an element's crystal in our DFT code (2 atoms): 6 s on 8 vCPUs (AMD EPYC).", "PBEsol relaxation of an element's crystal in our DFT code (2 atoms): 5 s on 8 vCPUs (AMD EPYC).", "RPBE relaxation of an element's crystal in our DFT code (2 atoms): 6 s on 8 vCPUs (AMD EPYC).", "searches for lower electronic states, and single points in r²SCAN, PBEsol and RPBE, in our DFT code, 2 runs (108 atoms): 39 to 40 s each on one H200."]}